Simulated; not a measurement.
{"formula": "Pd4P", "space_group": "I4_1/a", "property": "optical response and colour of a metal", "method": {"name": "r²SCAN", "program": "dft", "known_error": "In our tests on 21 metals, its reflectance near 633 nm missed the measured one by 4 percentage points in the median, but by 19 to 28 in copper, TiN and AuAl₂, and in an earlier test by 38 in VN."}, "notes": ["The spectrum is that of independent particles, without local fields or spin–orbit coupling. The free electrons' damping isn't calculated, but taken as 0.1 eV. The transitions between bands are smeared by 0.1 eV, and their lifetimes, which would smooth peaks and dips, are left out.", "A reflectance is a flat surface's at normal incidence, and the colour is that of its mirror reflection in daylight. They and ε are means over polarisations. The film is free-standing and has that mean ε, and the sunlight is AM1.5G. The sphere is far smaller than the wavelength, and a value for a range is a mean over photon energy.", "The lowest plasmon is taken as the first energy at which ε₁ rises through zero with an ε₂ under 2, or under 5 if that zero is sharp."], "values": {"unscreened_plasma_energy_of_free_electrons_eV": 4.15, "least_unscreened_plasma_energy_over_polarisations_eV": 3.71, "polarisation_of_plasmon_and_onset": "across c", "lowest_plasmon_eV": null, "interband_onset_eV": null, "reflectance_percent": {"450 nm": 50, "550 nm": 52, "633 nm": 62, "650 nm": 62}, "permittivity_at_633_nm": {"ε1": -8.1, "ε2": 16}, "interband_ε2": {"0.5 eV": 106, "0.75 eV": 58, "1 eV": 37, "1.25 eV": 29, "1.5 eV": 23, "2 eV": 15, "3 eV": 10, "5 eV": 6.0}, "plasmonic_quality_−ε1/ε2_at_633_nm": 0.49, "colour_CIELAB": {"L*": 79, "a*": 6, "b*": 5, "C*": 7}, "sunlight_absorbed_by_an_opaque_piece_percent": 37, "daylight_through_a_10_nm_film_percent": 32, "width_of_hyperbolic_range_eV": 0.0, "absorption_of_a_small_sphere_in_water_um2_per_um3": {"400 to 700 nm": 20, "700 to 1350 nm": 5.0}, "mean_interband_ε2_from_800_to_2500_nm": 46}, "structure": {"origin_choice": 2, "cell": {"a": 5.145, "c": 11.197}, "sites": [["Pd", "16f", 0.1607, 0.0038, 0.2967], ["P", "4a", 0, 0.25, 0.125]], "relaxed_in": "r²SCAN", "starting_structure": "a calculated one from the Alexandria database"}, "ground_state": {"method": "r²SCAN", "program": "dft", "energy_above_hull_meV_per_atom": 14, "magnetic_order": "none"}, "notes_on_the_results": {"notes": ["The free electrons' plasma energy is 4.15 eV (4.4 across c and 3.7 along c). The plasmon is given for light polarised across c, where the crystal conducts best. That polarisation's ε₁ first rises through zero at 4.46 eV, but with an ε₂ of 6.5 that is too damped to count as a plasmon. That polarisation has no plasmon up to 24 eV.", "For light polarised across c, the ε₂ of the transitions between bands is already over 1 at 0.3 eV, the lowest energy that is looked at, so no onset is given.", "At 633 nm, depending on the polarisation, it reflects 61% across c and 63% along c, a contrast of 2 points.", "The absorption of a small sphere of it in water has no strong, clear peak between 0.5 and 5 eV, but rises to 74 μm² per μm³ by 5 eV. The sphere's plasmon needs ε₁ near −3.5 and a small ε₂.", "From 5.75 eV to 6.23 eV, ε₁ is negative for one polarisation and positive for another, and that is the widest of several such stretches. But to count as hyperbolic it has to be larger in size than ε₂ in both, and no such range is 0.05 eV wide. Within that stretch it comes nearest at 5.93 eV, where ε is 0.33 + 4.6i across c and −0.30 + 4.2i along c."]}, "run_times": {"this_property": ["r²SCAN single point with independent-particle optics (10 atoms, 432 k-points, 166 bands, k·p interpolation between the k-points): 2.3 min on 4 vCPUs (AMD EPYC)."]}}